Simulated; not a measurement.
{"film": "amorphous SiOₓ with x = 1.5", "guest": "W", "charge": "0", "method": "Plane-wave PAW DFT in our DFT code, at Γ, in fixed periodic cells with one added atom of the guest. Many starts were proposed by a learned potential, and r²SCAN found every structure here, with a cutoff of 330 eV, coarse grids and a held total spin. Energies are single points at those structures, with a free spin and the program's search for lower electronic states, in r²SCAN, r²SCAN+rVV10 and PBEsol at 570 eV, and in HSE06 and DD-PBE0 at 510 eV. (The cutoffs are smooth, and the program's warnings quote their upper ends, 10% higher.) Another method may prefer another site, spin or path than r²SCAN's. DD-PBE0 is PBE0 with 1/ε∞ of exact exchange, here 0.39. A full shell with a wide gap was tested for a magnetic state only in r²SCAN. There is no spin–orbit coupling, and no thermal or zero-point term. A cell's highest filled and lowest empty Kohn–Sham levels are given where they lie at the guest, shifted for its images, which can put them outside the gap.", "cells": "The film is modelled by 5 periodic cells, with no surface, which were chosen from 12 for a low energy and a wide gap. Each was built from chosen groups, with no dangling bond, by Wooten, Winer and Weaire's bond switching on our own rough springs, at a chosen 2.2 g/cm³, so its chemistry is assumed, and a deposited film has more defects. The learned potential PET-MAD-S 1.6 then relaxed each, with or without a brief anneal, and kept whichever of 60 or more local disturbances lowered it, and r²SCAN+rVV10 relaxed it to zero stress. This record uses 2 of them.", "check_against_measurements": "This film and charge haven't been checked. In the method's main check, which it missed, singly charged ions' barriers in SiO₂ and As₂Se₃ were about a quarter too low. Six looser comparisons were from 56% too low to 31% too high, and four disputed or doubtful measurements were missed by factors of 2 to 9.", "known_errors": "Cells' barriers scatter by a median 21% of their mean. A missed chain leaves a barrier too high, and a missed site too low. Searched twice as hard from another seed, 11 barriers under 2.8 eV moved by a mean of 7% (37% at worst). Higher ones are usually too high: 11 moved by a mean of 12% (39% at worst), mostly downwards. The RPA, at r²SCAN's structures, differed from 113 full shells' barriers by a mean of 4%, and VASP's r²SCAN from 14 barriers by 1%. In cells four times as large, 9 barriers at charge +1 moved by a mean of 1.4%, and 3 other saddles weren't found again. Real films have rarer and deeper traps, and other defects, than a few small cells do.", "film_alone": {"atoms_in_a_cell": {"Si": 44, "O": 66}, "density_g_per_cm3": 2.22, "r²SCAN_permittivity_at_Γ_as_a_median_of_three_cells": {"static": 4.45, "optical": 2.58}, "gap_at_Γ_eV": {"r²SCAN": 3.25, "r²SCAN+rVV10": 3.2, "PBEsol": 2.83, "HSE06": 4.02, "DD-PBE0": 5.84}}, "definitions": "A cell's barrier is the highest top on the lowest chain of hops found that takes the guest from its lowest site to a site at least 10 Å away, and counts from the lowest site. The search, in r²SCAN, pulled the guest from the low sites in many directions, ran elastic bands between some of them, converged the saddles that mattered, and relaxed to both sides of each. The other methods were run only at the first site and r²SCAN's one or two highest tops, so they can miss their own highest. It's that atom's own barrier, with no field and no other defect. The charge is the whole cell's, and the barrier has no correction for its images. The film's strain energy is that of its atoms as they stand, with the guest taken away, over the untouched film. Its lasting change compares the last site with the first, each emptied and relaxed. Two of the film's atoms count as bonded up to 0.33 Å over their covalent radii's sum, unless both are Si, Ge, B or P and they share two or more N, O or C neighbours. A bond is listed as broken or made only if their distance also changes by over 0.5 Å, and a metal's contacts with metals, Si or Ge aren't listed.", "this_charge's_mean_energy_over_the_stablest_at_mid-gap_eV": {"r²SCAN": 0.0, "HSE06": 0.0}, "mean_barrier_eV": {"r²SCAN": 3.54, "r²SCAN+rVV10": 3.52, "PBEsol": 3.53, "HSE06": 3.68, "DD-PBE0": 3.89}, "methods_spread_percent_of_r²SCAN's": 10, "methods_agree_on_the_cells'_order": true, "rates": {"about": "log₁₀ of the rate a second of such a move, from each method's mean barrier, with an assumed prefactor of 10¹³ a second, no field, and the film and the charge unchanged. An error of 0.2 eV is 1.5 powers of ten at 400 °C.", "100 °C": {"r²SCAN": -34.8, "r²SCAN+rVV10": -34.5, "PBEsol": -34.7, "HSE06": -36.7, "DD-PBE0": -39.5, "r²SCAN's_slowest_and_fastest_cells": [-45.0, -24.6]}, "400 °C": {"r²SCAN": -13.5, "r²SCAN+rVV10": -13.4, "PBEsol": -13.4, "HSE06": -14.6, "DD-PBE0": -16.1, "r²SCAN's_slowest_and_fastest_cells": [-19.2, -7.8]}}, "by_cell": {"cell 1": {"search": "10 paths that a learned potential proposed, 663 pulls (284 of them drawing together atoms of the film that had lost a bond) and 14 bands met 358 sites and 74 converged saddles, in 32,135 force calls, of which the last 2,327 gained little or nothing.", "barrier_eV": {"r²SCAN": 2.78, "r²SCAN+rVV10": 2.77, "PBEsol": 3.14, "HSE06": 2.86, "DD-PBE0": 2.82}, "r²SCAN": {"lowest_site": {"film's_bonds_changed": {"broken": {"Si–Si": 1, "Si–O": 2}, "made": {"Si–O": 1}}, "neighbours_Å": "O 1.90, Si 2.25, Si 2.32, Si 2.33, Si 2.40", "cell's_moment_μB": 0, "highest_filled_level": {"over_the_film's_valence_edge_eV": 0.67, "share_on_the_guest": 0.35}, "lowest_empty_level": {"over_the_film's_valence_edge_eV": 2.95, "share_on_the_guest": 0.16}, "film's_strain_energy_eV": 7.79, "atoms_within_3.6_Å_of_the_guest_xyz": "O -0.44 -1.24 -1.37; Si 2.25 -0.04 0.07; Si 0.75 -0.67 2.09; Si 0.43 2.24 0.46; Si -1.55 0.80 1.64; O -2.72 0.13 0.67; Si 0.45 -2.40 -2.11; O -1.47 0.01 3.07; O 1.10 2.76 1.86; O 1.33 0.36 3.25"}, "highest_top": {"distance_from_the_lowest_site_Å": 8.6, "film's_bonds_changed_since_then": {"broken": {"Si–O": 2}, "made": {"Si–Si": 1, "Si–O": 2}}, "neighbours_Å": "O 1.86, Si 2.27, O 2.34, Si 2.57, O 2.83", "cell's_moment_μB": 2.0, "guest's_Hirshfeld_moment_μB": 1.73, "highest_filled_level": {"over_the_film's_valence_edge_eV": 1.89, "share_on_the_guest": 0.47}, "lowest_empty_level": {"over_the_film's_valence_edge_eV": 2.78, "share_on_the_guest": 0.45}, "film's_strain_energy_eV": 5.92, "atoms_within_3.6_Å_of_the_guest_xyz": "O 0.40 1.57 0.91; Si 0.91 0.75 -1.94; O -1.46 -1.79 0.38; Si 0.94 -1.74 -1.64; O -2.17 0.09 1.81; Si -0.62 2.75 0.40; O 0.78 -2.93 -0.47; O -2.18 2.25 0.29; Si -2.91 -1.18 1.06; O -0.42 -2.07 -2.57; Si -0.69 -3.27 0.10; O 0.18 1.25 -3.35"}, "hops": [{"top_eV": 1.76, "neighbours_at_the_top_Å": "O 1.89, Si 2.30, O 2.37, Si 2.38, Si 2.39", "next_site_eV": 0.03, "neighbours_there_Å": "O 1.67, O 2.12, Si 2.42, Si 2.57", "guest_moves_Å": 1.5, "film's_largest_move_Å": 2.3, "lesser_sites_passed": 4}, {"top_eV": 2.72, "top_is": "the highest point of a pull or a band, as no saddle converged", "neighbours_at_the_top_Å": "O 2.12, O 2.16, Si 2.29, Si 2.46, O 2.47, Si 2.55", "next_site_eV": 0.47, "neighbours_there_Å": "O 1.69, O 2.15, Si 2.39, Si 2.42, O 2.60", "guest_moves_Å": 4.5, "film's_largest_move_Å": 2.2, "lesser_sites_passed": 6}, {"top_eV": 2.6, "top_is": "the highest point of a pull or a band, as no saddle converged", "neighbours_at_the_top_Å": "O 1.88, O 2.12, O 2.31, Si 2.33", "next_site_eV": 0.78, "neighbours_there_Å": "O 1.83, O 1.85, Si 2.38, Si 2.44", "guest_moves_Å": 2.0, "film's_largest_move_Å": 2.1, "lesser_sites_passed": 3}, {"top_eV": 2.63, "neighbours_at_the_top_Å": "O 1.86, Si 2.24, Si 2.35, O 2.37, O 2.59", "next_site_eV": 1.29, "neighbours_there_Å": "O 1.92, O 2.00, Si 2.33, Si 2.40, Si 2.60", "guest_moves_Å": 0.5, "film's_largest_move_Å": 3.2, "lesser_sites_passed": 2}, {"top_eV": 2.78, "neighbours_at_the_top_Å": "O 1.86, Si 2.27, O 2.34, Si 2.57, O 2.83", "next_site_eV": 1.21, "neighbours_there_Å": "O 1.87, O 1.89, Si 2.42, Si 2.44, Si 2.60", "guest_moves_Å": 5.5, "film's_largest_move_Å": 2.7, "lesser_sites_passed": 7}, {"top_eV": 2.45, "neighbours_at_the_top_Å": "O 1.83, Si 2.28, Si 2.62, Si 3.16", "next_site_eV": 2.41, "neighbours_there_Å": "Si 2.25, Si 2.38, Si 2.38, O 2.41, O 2.54, O 2.71", "guest_moves_Å": 1.9, "film's_largest_move_Å": 1.4, "lesser_sites_passed": 1}], "film's_bonds_changed_at_the_end": {"broken": {"Si–O": 1}, "made": {"Si–Si": 1, "Si–O": 2}}, "lasting_change_in_the_film_eV": 0.0}}, "cell 2": {"search": "8 paths that a learned potential proposed, 509 pulls (203 of them drawing together atoms of the film that had lost a bond) and 24 bands met 340 sites and 51 converged saddles, in 28,138 force calls, of which the last 7,591 gained little or nothing.", "barrier_eV": {"r²SCAN": 4.3, "r²SCAN+rVV10": 4.27, "PBEsol": 3.92, "HSE06": 4.51, "DD-PBE0": 4.96}, "r²SCAN": {"lowest_site": {"film's_bonds_changed": {"broken": {"Si–Si": 2}}, "neighbours_Å": "Si 2.26, O 2.28, Si 2.31, Si 2.32, Si 2.60", "cell's_moment_μB": 0, "highest_filled_level": {"over_the_film's_valence_edge_eV": 0.5, "share_on_the_guest": 0.49}, "lowest_empty_level": {"over_the_film's_valence_edge_eV": 2.55, "share_on_the_guest": 0.31}, "film's_strain_energy_eV": 4.22, "atoms_within_3.6_Å_of_the_guest_xyz": "Si 0.33 -2.00 -0.99; O 2.07 0.90 0.37; Si -1.15 0.42 -1.95; Si -0.20 -1.40 1.83; Si -2.56 -0.32 0.28; Si 1.98 -0.06 1.76; O -1.04 3.00 0.22; O -0.57 2.09 2.59; O -1.73 1.95 -2.20; O -0.78 -3.15 -1.16; O 1.61 -2.71 -1.71"}, "highest_top": {"distance_from_the_lowest_site_Å": 9.0, "film's_bonds_changed_since_then": {"broken": {"Si–O": 2, "Si–Si": 1}, "made": {"Si–Si": 3, "Si–O": 1}}, "neighbours_Å": "O 1.84, O 2.09, O 2.25, Si 2.43, Si 2.53", "cell's_moment_μB": 0, "highest_filled_level": {"over_the_film's_valence_edge_eV": 0.95, "share_on_the_guest": 0.56}, "lowest_empty_level": {"over_the_film's_valence_edge_eV": 2.28, "share_on_the_guest": 0.48}, "film's_strain_energy_eV": 7.55, "atoms_within_3.6_Å_of_the_guest_xyz": "O 1.76 -0.19 -0.51; O -1.82 0.99 0.30; O -0.64 -0.88 1.97; Si -0.21 1.02 -2.19; Si 2.16 0.78 0.93; Si 0.36 0.45 2.46; Si -0.84 2.07 1.43; O 0.28 -3.02 0.80; Si -0.76 -2.50 1.93; O -1.87 1.30 -2.34; Si -2.70 1.60 -0.99; O 0.15 0.01 -3.43; O 0.65 2.39 -2.46; O 2.45 2.41 0.82"}, "hops": [{"top_eV": 2.74, "neighbours_at_the_top_Å": "O 2.17, Si 2.33, Si 2.55, Si 2.57", "next_site_eV": 1.12, "neighbours_there_Å": "O 2.18, Si 2.39, Si 2.47, Si 2.50, Si 2.68", "guest_moves_Å": 2.3, "film's_largest_move_Å": 1.4}, {"top_eV": 3.46, "neighbours_at_the_top_Å": "Si 2.26, O 2.27, O 2.28, Si 2.40, Si 2.47, Si 2.56, Si 3.01", "next_site_eV": 2.58, "neighbours_there_Å": "O 2.23, O 2.25, Si 2.33, Si 2.45, Si 2.45, Si 2.46, O 2.84", "guest_moves_Å": 4.0, "film's_largest_move_Å": 1.6, "lesser_sites_passed": 5}, {"top_eV": 3.99, "neighbours_at_the_top_Å": "O 2.25, O 2.29, Si 2.32, O 2.40, Si 2.43, Si 2.49, O 2.75, O 2.85", "next_site_eV": 3.58, "neighbours_there_Å": "O 1.92, O 2.21, Si 2.25, Si 2.49, Si 2.56, O 2.59", "guest_moves_Å": 1.5, "film's_largest_move_Å": 1.1, "lesser_sites_passed": 4}, {"top_eV": 4.13, "neighbours_at_the_top_Å": "O 1.85, O 2.19, O 2.41, Si 2.52, Si 2.59", "next_site_eV": 2.32, "neighbours_there_Å": "O 1.67, O 2.18, Si 2.38, Si 2.53", "guest_moves_Å": 0.7, "film's_largest_move_Å": 1.1}, {"top_eV": 4.25, "neighbours_at_the_top_Å": "O 1.72, O 2.17, O 2.28, Si 2.31, Si 2.52, Si 2.76, Si 3.11", "next_site_eV": 3.19, "neighbours_there_Å": "O 1.71, O 1.92, O 2.41, Si 2.46, Si 2.48, Si 2.58", "guest_moves_Å": 1.8, "film's_largest_move_Å": 1.4}, {"top_eV": 4.3, "neighbours_at_the_top_Å": "O 1.84, O 2.09, O 2.25, Si 2.43, Si 2.53", "next_site_eV": 2.59, "neighbours_there_Å": "O 1.68, O 2.22, Si 2.37, Si 2.46", "guest_moves_Å": 2.2, "film's_largest_move_Å": 3.2, "lesser_sites_passed": 1}], "film's_bonds_changed_at_the_end": {"broken": {"Si–O": 3, "Si–Si": 1}, "made": {"Si–Si": 3, "Si–O": 1}}, "lasting_change_in_the_film_eV": 0.78}}}, "doubts": ["Some of these results are doubtful; see the notes after them."], "notes_on_the_results": {"doubts": ["At the highest top in cell 1, the state in r²SCAN, r²SCAN+rVV10, HSE06 and DD-PBE0 has a moment of about 2 μB, but the structure was found with 0."]}, "run_times": ["further relaxations at one charge, in r²SCAN at the searches' cutoff, in our DFT code, 2 runs (111 atoms): 123 to 133 s each on one H100.", "a stretch of the search for hops, in r²SCAN at the searches' cutoff, in our DFT code, 4 runs (111 atoms): 360 to 2,630 s each on one H100.", "searches for saddles and their ends with a learned potential, and not DFT, 4 runs (111 atoms): 251 to 416 s each on one shared H100.", "saddles from proposed paths, in r²SCAN at the searches' cutoff, in our DFT code, 2 runs (111 atoms): 278 to 368 s each on one H100.", "bands that could complete a lower chain, in r²SCAN at the searches' cutoff, in our DFT code (111 atoms): 31 s on one H100.", "single points in r²SCAN, with the search for lower states, in our DFT code, 7 runs (110 to 111 atoms): 131 to 2,189 s each on 8 vCPUs (AMD EPYC 9755).", "single points in r²SCAN, then r²SCAN+rVV10, then PBEsol, with the search for lower states, in our DFT code, 6 runs (111 atoms): 247 to 908 s each on 8 vCPUs (AMD EPYC 9755).", "single points in HSE06, then DD-PBE0, with the search for lower states, in our DFT code, 6 runs (111 atoms): 29 to 64 s each on one H100.", "relaxations of the film with the guest taken out, in r²SCAN at the searches' cutoff, in our DFT code, 2 runs (110 atoms): 357 to 454 s each on 4 vCPUs (AMD EPYC 9755)."]}